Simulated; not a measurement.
{"formula": "GdAgTe2", "space_group": "P-42_1m", "property": "band gap", "method": {"name": "HSE06, without phonons or spin–orbit coupling, but for the values that name the coupling", "program": "dft", "known_error": "In our tests on 80 compounds of Cu or Ag, HSE06 missed the measured gap by 0.35 eV on average, and was usually too narrow."}, "notes": ["Whether the gap is direct is judged in the zone of the magnetic cell, which is twice as large as the crystal's primitive cell and folds its bands.", "That is with the moments along c, and is only an estimate, since a magnet's band edges may be other states in the two methods.", "The remaining notes are on the crystal's structure and ground state.", "r²SCAN+rVV10 can choose the wrong magnetic order, or give one to a crystal that really has none."], "values": {"band_gap_eV": 1.47, "gap_type": "indirect", "least_direct_gap_eV": 1.5, "band_gap_with_spin_orbit_eV": 1.47}, "structure": {"cell": {"a": 7.147, "c": 4.668}, "sites": [["Ag", "2a", 0, 0, 0], ["Gd", "2c", 0, 0.5, 0.1997], ["Te", "4e", 0.2029, 0.7029, 0.7136]], "relaxed_in": "r²SCAN+rVV10", "starting_structure": "a calculated one, made by putting other elements into a structure from the Materials Project or the Crystallography Open Database and relaxing it with the learned potential PET-OMat"}, "ground_state": {"method": "r²SCAN+rVV10", "program": "dft", "energy_above_hull_meV_per_atom": 1, "band_gap_eV": 1.1, "band_gap_with_spin_orbit_eV": 1.1, "magnetic_order": "antiferromagnetic"}, "notes_on_the_results": {"notes": ["Spin–orbit coupling doesn't change the gap in r²SCAN+rVV10 on this structure, and so is taken not to change HSE06's."]}, "run_times": {"this_property": ["HSE06 single point with band energies (16 atoms, 3×3×3 k-mesh, bands at 8 k-points, spin-polarised): 2.3 min on 32 vCPUs (Intel Xeon).", "PBEsol+U single point (16 atoms, 6 k-points, spin-polarised): 23 s on 4 vCPUs (Intel Xeon).", "HSE06 single point (16 atoms, 3×3×3 k-mesh, spin-polarised): 2.0 min on 16 vCPUs (Intel Xeon).", "Together these used 1.8 vCPU-hours."]}}